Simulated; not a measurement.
{"formula": "LaCoAl6", "space_group": "P4/mmm", "property": "relaxed structure and formation energy", "method": {"name": "r²SCAN", "program": "dft", "known_error": "On alloys and other crystals with few anions or none in our tests, it missed measured formation enthalpies by 0.05 eV per atom and volumes by 1.5% on average. Its competing phases and elements may have used any of our builds. Put on one zero, their energies agreed within 0.13 meV per atom in nine of ten, but about one magnetic run in fifty ended in another state."}, "notes": ["A learned potential took the relaxation's first steps, and DFT finished it. No distortion of lower symmetry was looked for, except any that an order of spins or orbitals brings, so the crystal may be unstable against one.", "The hull is built from a list of measured and predicted phases of these elements, in the same method. Most of those were relaxed by a learned potential and then loosely by DFT, which in a few left the potential's cell as it was.", "In our tests the cohesive energies of 22 transition metals missed by 0.4 eV per atom on average, and a compound carries its elements' errors in proportion.", "The states at the Fermi level are averaged over about 0.1 eV.", "A label such as Al1 counts that element's sites, in the structure's order.", "The formation energy is relative to double hcp La, ferromagnetic fcc Co (lower in r²SCAN than its usual form) and fcc Al.", "Our list of phases has no other structure of this formula, so none was compared.", "r²SCAN puts the magnetic metals Cr, Fe and Co too low in energy beside many of their compounds, so one that has been made can seem unstable, most of all where that element is among its competing phases. In our tests, the formation energies of CoSb, Co₂P, Zr₂Co, HfCo₂, FeGe, FeSi and Cr₃Si lay about 0.1 to 0.2 eV per atom above measured ones, but those of Pt's alloys with Cr or Fe (CrPt₃, FePt, FePt₃ and Fe₃Pt) lay about as far below."], "structure": {"cell": {"a": 4.204, "c": 8.38}, "sites": [["La", "1a", 0, 0, 0], ["Co", "1b", 0, 0, 0.5], ["Al", "2h", 0.5, 0.5, 0.1499], ["Al", "4i", 0, 0.5, 0.3452]], "relaxed_in": "r²SCAN", "before_relaxation": {"source": "a calculated one from the Alexandria database", "space_group": "P4/mmm", "cell": {"a": 4.202, "c": 8.469}, "sites": [["La", "1a", 0, 0, 0], ["Co", "1b", 0, 0, 0.5], ["Al", "2h", 0.5, 0.5, 0.1483], ["Al", "4i", 0, 0.5, 0.344]]}}, "values": {"formation_energy_eV_per_atom": -0.374, "energy_above_hull_meV_per_atom": 59, "cohesive_energy_eV_per_atom": 4.15, "band_gap_eV": 0.0, "states_at_fermi_level_per_eV_per_atom": 0.39, "unenhanced_sommerfeld_coefficient_mJ_per_K2_per_mol_of_atoms": 0.93, "density_g_per_cm3": 4.03, "volume_Å3_per_atom": 18.51, "magnetic_order": "none", "dimensions_of_bonding": 3, "is_polar": false, "nearest_neighbours_Å": {"Co–Al": 2.47, "Al–Al": 2.51, "La–Al": 3.23}, "neighbours": {"La": "16 Al (8 at 3.23 and 8 at 3.58 Å)", "Co": "8 Al at 2.47 Å [cube]", "Al1": "5 Al (1 at 2.51 and 4 at 2.66 Å) and 4 La at 3.23 Å", "Al2": "2 Co at 2.47 Å, 7 Al (1 at 2.59, 2 at 2.66 and 4 at 2.97 Å) and 2 La at 3.58 Å"}, "lowest_mixture_of_other_formulas": [{"formula": "LaCo2Al9", "space_group": "P6/mmm", "share_of_atoms": 0.75, "formation_energy_eV_per_atom": -0.418, "structure_is_from": "Alexandria"}, {"formula": "LaAl3", "space_group": "P6_3/mmc", "share_of_atoms": 0.25, "formation_energy_eV_per_atom": -0.481, "structure_is_from": "the Materials Project"}], "energy_above_that_mixture_meV_per_atom": 59}, "notes_on_the_results": {"notes": ["No lower state came from starting with parallel or opposed spins."]}, "run_times": {"relaxation_and_ground_state": ["The learned potential PET-OMat, first guess at the structure, which DFT may not use (8 atoms): 9 s on 4 vCPUs (AMD EPYC).", "r²SCAN single point, 10 runs: from 7 s (8 atoms, 216 k-points, light settings) to 17 s (16 atoms, 108 k-points, spin-polarised, light settings) on 4 vCPUs (AMD EPYC), summing to 1.9 min.", "r²SCAN single point (16 atoms, 144 k-points, spin-polarised, light settings): 7 s on 16 vCPUs (AMD EPYC).", "r²SCAN relaxation (8 atoms, 294 k-points, 6 steps): 16 s on 4 vCPUs (AMD EPYC).", "r²SCAN relaxation (8 atoms, 576 k-points, 4 steps): 8 s on 16 vCPUs (AMD EPYC).", "r²SCAN single point with band energies (8 atoms, 294 k-points, bands at 158 k-points): 13 s on 4 vCPUs (AMD EPYC).", "Together these used 14 vCPU-minutes."]}}